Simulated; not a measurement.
{"formula": "Ca2CdAs2", "space_group": "Cmc2_1", "property": "Bader charges", "method": {"name": "r²SCAN+rVV10, with Bader's analysis of the density", "program": "our DFT code", "known_error": "In our tests on over 100 crystals, our DFT code's and VASP's mean charges of an element differed by 0.01 e in the median, and by about 0.3 e at most, in perchlorates, where our DFT code's match a calculation with all the electrons."}, "notes": ["Sites are numbered by element in the order of the structure's list, and are given only where an element's atoms differ by 0.05 e or more.", "A Bader charge is not an oxidation state: in a salt it's usually smaller, and in an alloy it also counts how the atoms share the space.", "Our own script averages the atoms' charges, and gives any maximum of the density on a bond between two like atoms of a non-metal or metalloid to those atoms.", "The remaining notes are on the crystal's structure and ground state.", "The gap in r²SCAN+rVV10 is typically 20 to 30% too narrow, by our tests."], "structure": {"cell": {"a": 4.298, "b": 16.37, "c": 7.125}, "sites": [["Ca", "4a", 0, 0.0327, 0], ["Ca", "4a", 0, 0.2001, 0.3433], ["Cd", "4a", 0, 0.4015, 0.1643], ["As", "4a", 0, 0.1807, 0.7708], ["As", "4a", 0, 0.4356, 0.7879]], "relaxed_in": "r²SCAN+rVV10", "starting_structure": "a measured one from the Crystallography Open Database"}, "values": {"mean_charges_e": {"Ca": 1.43, "Cd": 0.25, "As": -1.55}, "charges_of_unlike_sites_e": {"Ca1": 1.4, "Ca2": 1.45, "As1": -1.5, "As2": -1.61}, "mean_basin_volumes_Å3": {"Ca": 14.7, "Cd": 21.9, "As": 37.0}}, "ground_state": {"method": "r²SCAN+rVV10", "program": "our DFT code", "energy_above_hull_meV_per_atom": 0, "magnetic_order": "none"}, "run_times": {"this_property": ["Our DFT code, r²SCAN+rVV10 single point with Bader charges (10 atoms, 162 k-points): 40 s on 4 vCPUs (AMD EPYC)."]}}